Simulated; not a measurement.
{"series": "Exchange of Cp in HfCp(NMe2)3 with a co-reactant, in the gas", "what_changes": "the co-reactant", "about": "These values are gathered from the members' own records, and the series may have further members that aren't given here. A pair of members is compared in the methods that have both. The methods disagree on it if two put it in opposite orders, each by more than any stated margin, and it's otherwise too close to tell if one is within that margin. Signs are counted likewise. A percentage is null where the mean size is within the margin. Agreement between methods doesn't show that they're right.", "quantities": [{"quantity": "the reaction's enthalpy at 298 K, in kJ/mol", "methods_and_checks": ["Single points, in Gaussian bases, on PBE0-D3(BJ) structures, with shared vibrational and spin–orbit terms. CCSD(T) is in a triple-zeta basis, with MP2's correction to quadruple zeta. A member may never have been made. The check that follows covers only the members that are marked as within it. On 30 measured exchange enthalpies (nearly all the mean, per ligand, of replacing all of a centre's halides, methyls or hydrides with HF or water), ωB97M-V is off by a mean of 5 kJ/mol (11%), and passes the marks that were set beforehand."], "members": [{"member": "HF, which leaves F on the centre and gives H–Cp", "ωB97M-V": -34.7, "PBE0-D3(BJ)": -36.7, "r²SCAN-D4": -48.4, "ωB97M(2)": -24.2, "CCSD(T)": -38.1}, {"member": "NH3, which leaves NH2 on the centre and gives H–Cp", "ωB97M-V": 86.8, "PBE0-D3(BJ)": 82.6, "r²SCAN-D4": 79.3, "ωB97M(2)": 96.4, "CCSD(T)": 84.3}, {"member": "H2O, which leaves OH on the centre and gives H–Cp", "ωB97M-V": 21.2, "PBE0-D3(BJ)": 19.8, "r²SCAN-D4": 11.9, "ωB97M(2)": 31.2, "CCSD(T)": 16.8}], "agreement": {"margin": 4.0, "all methods": {"on_each_member's_sign": {"agree": 3, "disagree": 0}, "on_each_pair's_order": {"agree": 3, "disagree": 0}}, "PBE0-D3(BJ) against ωB97M-V": {"on_each_member's_sign": {"agree": 3, "disagree": 0}, "on_each_pair's_order": {"agree": 3, "disagree": 0}, "mean_difference": -2.53, "mean_absolute_difference_as_percent_of_the_mean_size": 5.3, "mean_absolute_difference_in_changes_between_members_as_percent_of_their_mean_size": 2.3}, "r²SCAN-D4 against ωB97M-V": {"on_each_member's_sign": {"agree": 3, "disagree": 0}, "on_each_pair's_order": {"agree": 3, "disagree": 0}, "mean_difference": -10.2, "mean_absolute_difference_as_percent_of_the_mean_size": 21.4, "mean_absolute_difference_in_changes_between_members_as_percent_of_their_mean_size": 5.1}, "ωB97M(2) against ωB97M-V": {"on_each_member's_sign": {"agree": 3, "disagree": 0}, "on_each_pair's_order": {"agree": 3, "disagree": 0}, "mean_difference": 10.0, "mean_absolute_difference_as_percent_of_the_mean_size": 21.1, "mean_absolute_difference_in_changes_between_members_as_percent_of_their_mean_size": 0.7}, "CCSD(T) against ωB97M-V": {"on_each_member's_sign": {"agree": 3, "disagree": 0}, "on_each_pair's_order": {"agree": 3, "disagree": 0}, "mean_difference": -3.43, "mean_absolute_difference_as_percent_of_the_mean_size": 7.2, "mean_absolute_difference_in_changes_between_members_as_percent_of_their_mean_size": 1.6}}}, {"quantity": "the saddle point's enthalpy over the separate reactants at 298 K, in kJ/mol", "methods_and_checks": ["Single points, in Gaussian bases, on PBE0-D3(BJ) structures, with shared vibrational and spin–orbit terms. CCSD(T) is in a triple-zeta basis, with MP2's correction to quadruple zeta. A member may never have been made. The check that follows covers only the members that are marked as within it. A check on 9 measured activation energies (of β-hydride elimination from alkyls of B, Al and Ga, and of the decay of SiH4, Si2H6 and GeH4) missed its marks, as only 5 gave a saddle in PBE0. With ωB97M-V added for such saddles, 9 of the same cases give one, and ωB97M-V is off by a mean of 10 kJ/mol (6.3%), and most on Si2H6, whose saddle lies under its products. Its changes between like molecules are 83% off, and too few are clear for a verdict. Any complex of the two reactants isn't calculated here. Where a Lewis acid meets a base such as NH3 or H2O, the barrier from their complex can be higher by 100 kJ/mol or more."], "members": [{"member": "HF, which leaves F on the centre and gives H–Cp", "ωB97M-V": 34.1, "PBE0-D3(BJ)": 27.4, "r²SCAN-D4": 10.2, "ωB97M(2)": 42.5, "CCSD(T)": 39.9}, {"member": "NH3, which leaves NH2 on the centre and gives H–Cp", "ωB97M-V": 128.9, "PBE0-D3(BJ)": 108.4, "r²SCAN-D4": 102.1, "ωB97M(2)": 136.1, "CCSD(T)": 129.2}, {"member": "H2O, which leaves OH on the centre and gives H–Cp", "ωB97M-V": 71.7, "PBE0-D3(BJ)": 59.2, "r²SCAN-D4": 47.0, "ωB97M(2)": 79.0, "CCSD(T)": 73.1}], "agreement": {"margin": 4.0, "all methods": {"on_each_member's_sign": {"agree": 3, "disagree": 0}, "on_each_pair's_order": {"agree": 3, "disagree": 0}}, "PBE0-D3(BJ) against ωB97M-V": {"on_each_member's_sign": {"agree": 3, "disagree": 0}, "on_each_pair's_order": {"agree": 3, "disagree": 0}, "mean_difference": -13.2, "mean_absolute_difference_as_percent_of_the_mean_size": 16.9, "mean_absolute_difference_in_changes_between_members_as_percent_of_their_mean_size": 14.6}, "r²SCAN-D4 against ωB97M-V": {"on_each_member's_sign": {"agree": 3, "disagree": 0}, "on_each_pair's_order": {"agree": 3, "disagree": 0}, "mean_difference": -25.1, "mean_absolute_difference_as_percent_of_the_mean_size": 32.1, "mean_absolute_difference_in_changes_between_members_as_percent_of_their_mean_size": 3.1}, "ωB97M(2) against ωB97M-V": {"on_each_member's_sign": {"agree": 3, "disagree": 0}, "on_each_pair's_order": {"agree": 3, "disagree": 0}, "mean_difference": 7.63, "mean_absolute_difference_as_percent_of_the_mean_size": 9.8, "mean_absolute_difference_in_changes_between_members_as_percent_of_their_mean_size": 1.3}, "CCSD(T) against ωB97M-V": {"on_each_member's_sign": {"agree": 3, "disagree": 0}, "on_each_pair's_order": {"agree": 3, "disagree": 0}, "mean_difference": 2.5, "mean_absolute_difference_as_percent_of_the_mean_size": 3.2, "mean_absolute_difference_in_changes_between_members_as_percent_of_their_mean_size": 5.8}}}]}